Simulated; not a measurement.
{"formula": "Cu2ZnGeTe3S", "space_group": "Cm", "property": "optical response and colour of a metal", "method": {"name": "r²SCAN+rVV10", "program": "dft", "known_error": "In our tests on 21 metals, its reflectance near 633 nm missed the measured one by 4 percentage points in the median, but by 19 to 28 in copper, TiN and AuAl₂, and in an earlier test by 38 in VN."}, "notes": ["The spectrum is that of independent particles, without local fields or spin–orbit coupling. The free electrons' damping isn't calculated, but taken as 0.1 eV. The transitions between bands are smeared by 0.1 eV, and their lifetimes, which would smooth peaks and dips, are left out.", "A reflectance is a flat surface's at normal incidence, and the colour is that of its mirror reflection in daylight. They and ε are means over polarisations. The film is free-standing and has that mean ε, and the sunlight is AM1.5G. The sphere is far smaller than the wavelength, and a value for a range is a mean over photon energy. The dip is the lowest clear local minimum from 390 to 750 nm, and its place is only rough.", "r²SCAN+rVV10 puts the filled d bands of Cu too high, so any transitions from them begin too low, in a true metal by some tenths of an eV.", "The remaining notes are on the crystal's structure and ground state.", "r²SCAN+rVV10 puts Cu's and Ag's filled d levels too high, so such a compound's gap is typically 0.6 to 1.1 eV too narrow, and can close."], "caution": "Some of these results are doubtful; see the notes after them.", "structure": {"cell": {"a": 8.185, "b": 8.263, "c": 7.051, "beta": 124.96}, "sites": [["Cu", "4b", 0, 0.2235, 0], ["Zn", "2a", 0.4655, 0, 0.4591], ["Ge", "2a", 0.0059, 0, 0.4673], ["Te", "2a", 0.613, 0, 0.2034], ["Te", "4b", 0.1221, 0.2503, 0.7407], ["S", "2a", 0.112, 0, 0.2246]], "relaxed_in": "r²SCAN+rVV10", "starting_structure": "a calculated one from the Open Quantum Materials Database"}, "values": {"unscreened_plasma_energy_of_free_electrons_eV": null, "polarisation_of_plasmon_and_onset": "none, as they are those of the mean ε", "lowest_plasmon_eV": null, "interband_onset_eV": null, "reflectance_percent": {"450 nm": 33, "550 nm": 30, "633 nm": 29, "650 nm": 29}, "permittivity_at_633_nm": {"ε1": 8.8, "ε2": 4.9}, "dip_in_reflectance": {"wavelength_nm": 610, "reflectance_percent": 29}, "interband_ε2": {"0.5 eV": 2.8, "0.75 eV": 4.4, "1 eV": 6.5, "1.25 eV": 7.9, "1.5 eV": 7.6, "2 eV": 4.7, "3 eV": 7.0, "5 eV": 9.8}, "colour_CIELAB": {"L*": 62, "a*": -1, "b*": -4, "C*": 4}, "sunlight_absorbed_by_an_opaque_piece_percent": 67, "daylight_through_a_10_nm_film_percent": 54, "width_of_hyperbolic_range_eV": 0.0, "absorption_of_a_small_sphere_in_water_um2_per_um3": {"400 to 700 nm": 7.2, "700 to 1350 nm": 4.0}, "mean_interband_ε2_from_800_to_2500_nm": 6.1}, "ground_state": {"method": "r²SCAN+rVV10", "program": "dft", "energy_above_hull_meV_per_atom": 61, "magnetic_order": "none"}, "notes_on_the_results": {"notes": ["In this method it is a semimetal, whose few free carriers depend on how the Fermi level is smeared. Their plasma energy comes out about 0.2 eV, which is too rough to count as a value, and the plasmon gets none either.", "Up to 8 eV, the mean ε₂ of the transitions between bands has local peaks of 8.0 at 1.4 eV and 12 at 4.1 eV. It is already over 1 at 0.3 eV, the lowest energy that is looked at, so no onset is given.", "At 633 nm, depending on the polarisation, the reflectance runs from 27 to 30%, a contrast of 3 points.", "The absorption of a small sphere of it in water has no strong, clear peak between 0.5 and 5 eV, but rises to 43 μm² per μm³ by 5 eV. The sphere's plasmon needs ε₁ near −3.5 and a small ε₂.", "From 5.20 eV to 6.27 eV, ε₁ is negative for one polarisation and positive for another. But to count as hyperbolic it has to be larger in size than ε₂ in both, and no such range is 0.05 eV wide. Within that stretch it comes nearest at 5.40 eV, where ε is −0.90 + 8.8i along b and 2.2 + 8.3i at 57° from a."]}, "run_times": {"this_property": ["r²SCAN+rVV10 single point with independent-particle optics (8 atoms, 320 k-points, 55 empty bands): 21 min on 16 vCPUs (AMD EPYC)."]}}